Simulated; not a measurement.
{"formula": "GaAlSb2", "space_group": "I-42d", "property": "point defect", "of": {"defect": "Fe on Ga's site"}, "method": {"name": "HSE06 supercell at one k-point, with the atoms held where r²SCAN+rVV10 left them after a search in PBEsol, and corrected for its size", "program": "VASP 6.6.1, with our DFT code for the band gap and the permittivities, and pydefect 0.10.1 for the correction", "known_error": "Twelve levels of V to Ni in five semiconductors, none an oxide or halide, lay 0.2 eV too near the valence band on average and up to 0.75."}, "notes": ["Charges from +1 to −3 were calculated, in a supercell of 48 atoms whose images lie 11.5 Å apart. There, at one mean-value k-point, away from Γ, VASP relaxed 23 defect structures with PBEsol, and then, with r²SCAN+rVV10, the best at each charge that the defect held. A relaxation stops, often at its first step in the second functional, once it is predicted to gain under 4 meV more in the first or 8 meV in the second, and that gain is counted. One that runs out of steps may have up to 50 meV left. The size correction (after Kumagai and Oba) uses a static permittivity of 13.4 to 13.5 by axis.", "Where Fe has a partly filled d or f shell, its levels are less sure, since its structures and spins are r²SCAN's, and a hybrid too can misplace such a shell.", "Only the nearest neighbours are listed, so longer bonds may be left out.", "The remaining notes are on the crystal's structure and ground state.", "Without spin–orbit coupling, a narrow gap in r²SCAN+rVV10 of a compound of Sb, Te, Hg or Tl can be too wide as well as too narrow.", "With spin–orbit coupling a gap in r²SCAN+rVV10 is usually too narrow, so it needn't be nearer the real one than the gap without."], "values": {"host_band_gap_eV": 1.42, "stable_charges": [0, -1], "transition_levels": [{"charges": "0/-1", "above_valence_band_eV": 0.22, "below_conduction_band_eV": 1.2}]}, "structure": {"cell": {"a": 6.141, "c": 12.228}, "sites": [["Ga", "4a", 0, 0, 0], ["Al", "4b", 0, 0, 0.5], ["Sb", "8d", 0.2476, 0.25, 0.125]], "relaxed_in": "r²SCAN+rVV10", "starting_structure": "a calculated one from the Alexandria database"}, "ground_state": {"method": "r²SCAN+rVV10", "program": "our DFT code", "energy_above_hull_meV_per_atom": 3, "magnetic_order": "none"}, "notes_on_the_results": {"notes": ["VASP then ran HSE06 on three of the defect's structures and on the perfect cell, with the atoms held. Those are the states that were stable in r²SCAN or might become so, and the hybrid hasn't tested any other charge. The valence-band top is the perfect cell's highest level, moved by r²SCAN's step from its k-point to the true top, and the gap of 1.4 eV is HSE06's by our DFT code. These values leave out spin–orbit coupling, which narrows the ground state's gap by 0.21 eV.", "As the Fermi level rises through the gap, the defect's charge goes from 0 to −1. (0/−1) lies 0.22 eV above the valence-band top and 1.20 eV below the conduction-band bottom. No positive state was found to be stable in the gap.", "Counting from the valence-band top, the study from r²SCAN+rVV10's energies, in the same gap, has (0/−1) at 0.50 eV; (−1/−2) at 1.25 eV.", "At a charge of −1, with four unpaired electrons and 96% of the atoms' spin on one Fe, it has 4 Sb at 2.60 Å, where Ga had 4 Sb at 2.65 Å. At a charge of 0, with five unpaired electrons and 87% of the atoms' spin on one Fe, it has 4 Sb at 2.61 Å, where Ga had 4 Sb at 2.65 Å."]}, "run_times": {"this_property": ["Our DFT code, r²SCAN single point, 2 runs (8 atoms): 7 s (36 k-points) and 7 s (200 k-points) on 4 vCPUs (AMD EPYC).", "Our DFT code, r²SCAN single point with band energies, 3 runs (8 atoms): from 7 s (75 k-points, bands at 4 k-points) to 10 s (36 k-points, bands at 49 k-points) on 4 vCPUs (AMD EPYC), summing to 25 s.", "Our DFT code, HSE06 single point with band energies (8 atoms, 75 k-points, bands at 5 k-points): 89 s on 16 vCPUs (AMD EPYC).", "Our DFT code, r²SCAN DFPT Γ-point phonons, permittivity and Born charges with their ground state (8 atoms, 5×5×5 k-mesh, 9×9×9 k-mesh for the density and further k-points of its own for the field's response): 80 s on 16 vCPUs (AMD EPYC).", "pydefect, finite-size charge corrections, 27 runs: 2 to 3 s each on 4 vCPUs, summing to 59 s.", "Its runs, timed or not, include those on the perfect crystal, and the semilocal search for the defect's structures."]}}